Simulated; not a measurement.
{"formula": "Cs2Ag2MnBr6", "space_group": "R-3m", "property": "refractive index and optical absorption", "method": {"name": "r²SCAN+U+rVV10 by independent particles, moved to HSE06's gap, without excitons, local fields, phonons or spin–orbit coupling", "program": "dft", "known_error": "We have no test on magnets, and in our tests on 54 other crystals with direct gaps over 1.2 eV, it missed the refractive index measured below the gap by 3% on average."}, "notes": ["In a magnet one shift for all transitions is crude, and those within an ion's own shell, which colour many such crystals, are missing.", "The onsets share the error of HSE06's gap. We have no test on such magnets, and in our tests on 44 magnetic insulators of 3d metals HSE06 missed the measured gap by 0.7 eV on average.", "The remaining notes are on the crystal's structure and ground state.", "In our tests on five chlorides and bromides, the gap in r²SCAN with a U was up to 1.5 eV too narrow.", "r²SCAN+U+rVV10 can choose the wrong magnetic order, or give one to a crystal that really has none."], "caution": "Some of these results are doubtful; see the notes after them.", "structure": {"cell": {"a": 8.074, "c": 19.527}, "sites": [["Cs", "6c", 0, 0, 0.241], ["Ag", "6c", 0, 0, 0.4269], ["Mn", "3a", 0, 0, 0], ["Br", "18h", 0.1499, 0.8501, 0.0851]], "relaxed_in": "r²SCAN+U+rVV10 (U = 1.7 eV on Mn)", "starting_structure": "a calculated one from the Alexandria database"}, "values": {"refractive_index_at_long_wavelengths": 1.89, "electronic_permittivity": 3.59, "refractive_index_at_589_nm": 1.96, "refractive_index_at_589_nm_by_polarisation": {"across c": 1.99, "along c": 1.89}, "birefringence_at_long_wavelengths": 0.079, "birefringence_at_589_nm": 0.103, "abbe_number": 16, "onset_of_direct_absorption_at_1_per_μm_eV": 3.2, "onset_above_band_gap_eV": 0.4, "onset_of_direct_absorption_at_10_per_μm_eV": 3.88, "direct_absorption_at_589_nm_per_μm": 0, "efficiency_of_an_ideal_solar_cell_0.5_μm_thick_by_direct_absorption_percent": 2.7}, "ground_state": {"method": "r²SCAN+U+rVV10", "program": "dft", "energy_above_hull_meV_per_atom": 72, "magnetic_order": "antiferromagnetic"}, "notes_on_the_results": {"notes": ["Every transition is moved up by 0.68 eV, which makes the least direct gap 2.80 eV, as in HSE06. That is also its band gap.", "The transition across r²SCAN+U+rVV10's least direct gap is forbidden or nearly so: its Kane energy 2|p|²/m is under 0.01 eV. The first transition at that point whose mean Kane energy is 1 eV or more lies 0.39 eV higher.", "Direct absorption that is under 1 per μm, but can still matter in a thick piece, begins at the least direct gap of 2.80 eV.", "Some polarisation reaches 1 per μm at 3.18 eV, and at 3.64 eV all of them do, a spread of 0.46 eV. By axis, it is first reached at 3.19 eV across c and 3.64 eV along c.", "Up to 10 eV, the mean ε₂, smoothed by 0.1 eV, has peaks of 2.4 at 6.0 eV, 4.1 at 7.8 eV and 3.9 at 9.1 eV.", "Sunlight (AM1.5G) offers 3.1 mA/cm² above the band gap of 2.80 eV, of which a film 500 nm thick on a mirror, with no reflection at its front, absorbs 1.2. With only the radiative loss of a perfect absorber with that gap, a film's efficiency would be 2.7%.", "The order of its spins splits polarisations that the given structure makes alike, so the spread of the onsets is unsure, and the birefringence may owe something to that order."]}, "run_times": {"this_property": ["HSE06 single point with band energies (22 atoms, 12 k-points, bands at 6 k-points, spin-polarised): 73 s on 32 vCPUs (Intel Xeon).", "r²SCAN+U+rVV10 single point with independent-particle optics (22 atoms, 64 k-points, 249 bands, k·p interpolation between the k-points, spin-polarised): 3.7 min on 16 vCPUs (Intel Xeon).", "r²SCAN+U+rVV10 single point with independent-particle optics (22 atoms, 64 k-points, 1 k-point for the optics, 54 empty bands, spin-polarised): 49 s on 16 vCPUs (AMD EPYC).", "Together these used 1.8 vCPU-hours."]}}